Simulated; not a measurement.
{"formula": "Ca2Ir3GaGe4", "space_group": "P-4m2", "property": "Bader charges", "method": {"name": "r²SCAN, with Bader's analysis of the density", "program": "our DFT code", "known_error": "In our tests on over 100 crystals, our DFT code's and VASP's mean charges of an element differed by 0.01 e in the median, and by about 0.3 e at most, in perchlorates, where our DFT code's match a calculation with all the electrons."}, "notes": ["Sites are numbered by element in the order of the structure's list, and are given only where an element's atoms differ by 0.05 e or more.", "A Bader charge is not an oxidation state: in a salt it's usually smaller, and in an alloy it also counts how the atoms share the space.", "Our own script averages the atoms' charges, and gives any maximum of the density on a bond between two like atoms of a non-metal or metalloid to those atoms.", "Electrons between the atoms, as in an electride, count as an atom's unless the density has a maximum there.", "The values leave out spin–orbit coupling."], "structure": {"cell": {"a": 4.168, "c": 10.54}, "sites": [["Ca", "2g", 0, 0.5, 0.2535], ["Ir", "1a", 0, 0, 0], ["Ir", "2g", 0, 0.5, 0.6256], ["Ga", "1b", 0.5, 0.5, 0], ["Ge", "1c", 0.5, 0.5, 0.5], ["Ge", "1d", 0, 0, 0.5], ["Ge", "2g", 0, 0.5, 0.8577]], "relaxed_in": "r²SCAN", "starting_structure": "a calculated one from the Alexandria database"}, "values": {"mean_charges_e": {"Ca": 1.43, "Ir": -1.24, "Ga": 0.29, "Ge": 0.14}, "charges_of_unlike_sites_e": {"Ir1": -1.07, "Ir2": -1.32, "Ge1": 0.44, "Ge2": 0.43, "Ge3": -0.15}, "mean_basin_volumes_Å3": {"Ca": 13.3, "Ir": 24.5, "Ga": 15.8, "Ge": 16.8}}, "ground_state": {"method": "r²SCAN", "program": "our DFT code", "energy_above_hull_meV_per_atom": 110, "magnetic_order": "none"}, "run_times": {"this_property": ["Our DFT code, r²SCAN single point with Bader charges (10 atoms, 486 k-points): 67 s on 4 vCPUs (Intel Xeon)."]}}